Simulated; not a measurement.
{"material": "amorphous SiO₂/largely crystalline HfO₂ with an oxide layer of 75% In and 25% Sr", "family": "dipole layers between amorphous silica and largely crystalline hafnia", "design": {"dopant": "In", "codopant": "Sr", "share": 25}, "added_cations_1e14_per_cm2": {"In": 5.44, "Sr": 1.81}, "method": "Learned potentials made this structure. NEP89 quenched the two films, and PET-MAD relaxed them, and then, with every mass set to 25 u, melted the middle of the stack at 5000 K, held it at 3200 K for 4.5 ps, cooled it to 1400 K in 9 ps and then to 100 K, and relaxed it. r²SCAN at 500 eV (PAW, Γ point, dipole correction) then relaxed it for up to 12 steps, towards 0.12 eV/Å. Atoms tagged 0 stayed where the potentials put them, and those tagged 2 moved as one body. The undoped stacks' and crystalline oxides' values were calculated beforehand in the DFT code, with the same PAW files. A threshold shift is the vacuum step of a blank, which is the same stack with a layer of HfO₂, less this stack's.", "check_against_measurements": "This method missed its check: for six elements, differences between mean shifts were 0.32 V off, where 0.25 was allowed and predicting no change gives 0.44. That supports a large change's direction, and not its size. The other quantities are unchecked. No measured shift was compared for In. Measured with Sr alone, in other stacks: the most negative of five caps of unknown dose (Kirsch et al., Applied Physics Letters, 2008), whose shifts were 0.25 to 0.6 V in size (Sivasubramani et al., VLSI Symposium 2007).", "limits": "There is no silicon channel, gate metal or fixed charge, and the layer was put at the interface by hand. The potentials have no explicit long-range electrostatics. PET-MAD's energies favour large dipoles more than r²SCAN's do, so it probably exaggerates differences between layers. The slab's free faces can set its gap. The melt's height is fixed by an assumed volume for each oxide, which the added thickness mostly repeats.", "note": "This is one small glass. Its step scatters from glass to glass by 0.6 to 1.2 V, depending on the layer, so only the mean of many is a prediction. A state's shares are as the DFT code divides it among the atoms, and another division would give other shares.", "zero_of_the_shifts": "The blank only adds HfO₂ to HfO₂, which should shift nothing, yet its vacuum step lies 0.26 ± 0.05 V from that of the stack with no layer, for an unknown cause. So the zero of these shifts is unsure by about that much, and those from the blank were mostly more negative than the measured ones.", "threshold_shift_of_all_cells_V": {"mean": -0.549, "standard_error": 0.076, "cells": 127, "mean_from_the_stack_with_no_layer": -0.278}, "r2SCAN": {"vacuum_step_hafnia_less_silica_eV": -0.933, "slab_gap_eV": 3.524, "highest_filled_state_shares": {"O": 0.95, "Si": 0.0, "Hf": 0.04, "In": 0.01, "Sr": 0.0}, "lowest_empty_state_shares": {"O": 0.58, "Si": 0.06, "Hf": 0.07, "In": 0.28, "Sr": 0.02}, "threshold_shift_V": -0.925, "largest_force_left_eV_per_angstrom": 0.373, "dopants": {"In": {"effective_coordination_number": 4.9, "oxygen_bond_angstrom": 2.125, "share_of_its_oxygens_on_Si": 0.37, "share_of_its_oxygens_on_Hf": 0.7}, "Sr": {"effective_coordination_number": 5.61, "oxygen_bond_angstrom": 2.563, "share_of_its_oxygens_on_Si": 0.83, "share_of_its_oxygens_on_Hf": 0.17}}, "Si_O_Si_bridges": 42, "oxygens_on_one_Si": 13, "O_O_bonds": 0}, "structure_from_the_learned_potentials": {"cell_angstrom": [10.5, 10.5, 29.0], "elements": "O O Si O Si O O O O O Si Si O O O O O O O Si O O Si O O O O O Si O O O O Si O Si O Si O O Si O O O Si O O O Si O Si Si Si Si Si O O O O O O O O O Si Si Si Si O Si O Si Hf O O O Hf Hf O O O O O O Hf Hf O O O O O O O O O O O O O O O Hf Hf O O Hf Hf O O Hf Hf O O O Hf O O Hf Hf Hf O Hf O O O O O Hf O O Hf Hf O Hf O O O O Hf Hf O O Hf Hf O O O O In O Sr In In In O O O Sr In O In O O", "tags": "0001001101111000001110110011010100000101011001001011111111001111100000001122122121212221211112212222221121111222212211221121211222112111121211121111111111111111111", "positions_angstrom": [[3.497, 2.172, 6.227], [4.709, 10.22, 8.554], [0.591, 2.062, 8.589], [7.417, 2.559, 9.205], [2.102, 1.363, 6.237], [1.678, 7.81, 5.129], [0.596, 2.176, 10.199], [4.056, 3.051, 11.845], [9.574, 1.588, 8.245], [8.853, 0.826, 10.555], [7.296, 4.116, 9.606], [0.187, 7.425, 12.04], [6.158, 4.197, 10.816], [1.025, 2.388, 5.572], [9.637, 4.157, 6.32], [4.038, 8.484, 5.781], [7.383, 0.137, 8.196], [5.687, 0.768, 6.387], [4.708, 7.53, 10.836], [4.634, 4.444, 11.265], [10.307, 6.645, 10.586], [10.448, 8.305, 8.862], [4.36, 0.997, 9.472], [0.066, 0.739, 15.826], [1.365, 6.654, 7.51], [8.922, 6.267, 7.94], [8.598, 4.74, 10.251], [2.326, 7.56, 9.743], [2.509, 8.99, 5.887], [8.066, 7.854, 10.179], [2.26, 10.498, 5.362], [2.879, 0.809, 10.04], [4.19, 7.248, 8.158], [8.236, 1.189, 9.064], [9.948, 6.637, 5.594], [6.011, 10.142, 7.528], [7.526, 5.428, 5.9], [3.799, 6.876, 9.681], [5.747, 3.474, 6.302], [6.642, 10.045, 14.798], [4.978, 2.168, 6.841], [9.17, 7.806, 12.567], [0.942, 6.222, 12.859], [4.911, 2.234, 8.484], [9.001, 5.64, 6.448], [6.645, 7.115, 12.45], [5.216, 6.1, 6.262], [1.629, 1.094, 7.785], [2.9, 4.198, 16.642], [0.963, 3.523, 7.949], [4.991, 7.067, 12.398], [9.315, 7.164, 9.332], [7.102, 0.236, 13.418], [4.753, 1.544, 12.188], [7.76, 8.164, 11.807], [3.711, 5.247, 10.119], [4.706, 5.447, 12.54], [3.655, 0.62, 12.876], [6.573, 4.87, 8.355], [2.074, 9.091, 7.44], [9.716, 3.01, 12.196], [5.348, 1.062, 10.751], [0.49, 0.863, 12.427], [6.092, 1.547, 13.109], [10.002, 1.634, 11.396], [6.244, 4.941, 6.748], [4.938, 7.596, 6.79], [1.471, 7.997, 8.435], [6.199, 8.6, 7.062], [1.042, 6.544, 5.91], [1.518, 5.007, 5.627], [0.704, 3.779, 6.346], [9.982, 9.478, 19.776], [8.218, 3.006, 19.829], [6.424, 6.589, 22.056], [9.924, 4.066, 21.866], [9.868, 4.215, 19.532], [8.174, 5.474, 22.348], [8.17, 9.353, 23.802], [9.375, 5.36, 17.823], [6.424, 4.065, 21.864], [6.734, 5.371, 17.745], [2.924, 6.588, 22.057], [8.229, 5.53, 20.161], [4.674, 5.475, 22.348], [1.172, 0.226, 22.334], [8.177, 6.914, 23.868], [8.198, 0.212, 20.234], [9.923, 1.346, 22.048], [8.28, 8.236, 19.96], [6.921, 4.852, 15.128], [4.569, 10.262, 17.058], [2.956, 1.692, 18.43], [4.671, 9.354, 23.806], [4.674, 6.913, 23.871], [2.84, 4.717, 18.26], [6.421, 9.317, 21.852], [4.672, 4.1, 23.817], [9.924, 6.591, 22.046], [4.672, 1.658, 23.862], [9.924, 9.32, 21.85], [6.425, 8.063, 23.438], [5.468, 5.516, 16.185], [4.755, 10.368, 20.165], [2.924, 9.315, 21.852], [8.274, 7.113, 18.331], [0.967, 1.628, 17.577], [5.009, 2.869, 19.341], [6.82, 0.134, 18.085], [1.173, 5.474, 22.347], [9.924, 8.062, 23.433], [1.174, 4.1, 23.819], [1.173, 1.658, 23.864], [1.587, 10.16, 17.446], [2.924, 8.063, 23.439], [2.923, 1.341, 22.046], [3.142, 5.548, 15.725], [6.215, 9.131, 16.513], [9.924, 2.807, 23.446], [6.423, 2.807, 23.444], [9.796, 0.303, 18.228], [10.476, 9.223, 16.596], [8.172, 4.1, 23.82], [1.014, 2.885, 19.456], [2.922, 4.064, 21.863], [3.092, 7.962, 18.865], [6.308, 8.01, 18.392], [4.672, 0.225, 22.332], [1.169, 6.913, 23.868], [6.423, 1.341, 22.05], [8.229, 1.521, 18.523], [3.028, 3.218, 19.764], [8.173, 1.658, 23.866], [2.848, 6.326, 19.664], [10.308, 8.077, 18.375], [8.359, 8.462, 16.739], [1.225, 10.371, 20.225], [1.172, 9.353, 23.804], [8.326, 4.084, 16.543], [8.173, 0.228, 22.333], [0.928, 8.088, 15.382], [4.52, 5.383, 20.23], [6.529, 9.442, 19.745], [2.923, 2.807, 23.442], [7.091, 2.577, 17.14], [1.182, 8.65, 11.984], [1.091, 5.504, 20.216], [9.659, 2.839, 17.696], [5.07, 1.724, 17.5], [1.732, 3.149, 16.371], [0.734, 4.516, 10.908], [10.066, 1.886, 14.244], [2.18, 10.366, 11.741], [3.076, 10.001, 18.916], [3.971, 7.753, 13.407], [8.539, 0.873, 13.433], [9.295, 3.668, 14.904], [7.846, 4.426, 12.902], [2.288, 7.023, 14.366], [5.468, 7.409, 15.861], [6.466, 4.34, 19.7], [4.426, 3.592, 16.526], [7.133, 9.606, 12.178]]}, "structure_after_r2SCAN": {"cell_angstrom": [10.5, 10.5, 29.0], "elements": "O O Si O Si O O O O O Si Si O O O O O O O Si O O Si O O O O O Si O O O O Si O Si O Si O O Si O O O Si O O O Si O Si Si Si Si Si O O O O O O O O O Si Si Si Si O Si O Si Hf O O O Hf Hf O O O O O O Hf Hf O O O O O O O O O O O O O O O Hf Hf O O Hf Hf O O Hf Hf O O O Hf O O Hf Hf Hf O Hf O O O O O Hf O O Hf Hf O Hf O O O O Hf Hf O O Hf Hf O O O O In O Sr In In In O O O Sr In O In O O", "tags": "0001001101111000001110110011010100000101011001001011111111001111100000001122122121212221211112212222221121111222212211221121211222112111121211121111111111111111111", "positions_angstrom": [[3.497, 2.172, 6.227], [4.709, 10.22, 8.554], [0.591, 2.062, 8.589], [7.449, 2.592, 9.25], [2.102, 1.363, 6.237], [1.678, 7.81, 5.129], [0.59, 2.176, 10.179], [4.216, 3.138, 11.878], [9.574, 1.588, 8.245], [8.889, 0.853, 10.528], [7.345, 4.166, 9.594], [0.323, 7.479, 11.937], [6.288, 4.346, 10.862], [1.025, 2.388, 5.572], [9.637, 4.157, 6.32], [4.038, 8.484, 5.781], [7.383, 0.137, 8.196], [5.687, 0.768, 6.387], [4.828, 7.584, 10.721], [4.767, 4.546, 11.322], [10.41, 6.596, 10.562], [10.448, 8.305, 8.862], [4.39, 1.006, 9.476], [0.355, 1.034, 15.58], [1.365, 6.654, 7.51], [8.922, 6.267, 7.94], [8.651, 4.907, 10.1], [2.347, 7.545, 9.739], [2.509, 8.99, 5.887], [8.154, 7.867, 10.168], [2.26, 10.498, 5.362], [2.927, 0.862, 10.075], [4.19, 7.248, 8.158], [8.236, 1.189, 9.064], [9.948, 6.637, 5.594], [6.011, 10.142, 7.528], [7.526, 5.428, 5.9], [3.83, 6.892, 9.673], [5.747, 3.474, 6.302], [7.242, 10.393, 14.656], [4.978, 2.168, 6.841], [9.267, 7.699, 12.529], [1.186, 6.351, 12.738], [4.911, 2.234, 8.484], [9.001, 5.64, 6.448], [6.723, 7.301, 12.411], [5.216, 6.1, 6.262], [1.629, 1.094, 7.785], [3.284, 4.432, 16.422], [0.963, 3.523, 7.949], [5.086, 7.227, 12.306], [9.36, 7.09, 9.335], [7.446, 0.491, 13.188], [4.898, 1.619, 12.172], [7.91, 8.245, 11.761], [3.773, 5.277, 10.165], [4.776, 5.618, 12.546], [3.816, 0.714, 12.909], [6.573, 4.87, 8.355], [2.074, 9.091, 7.44], [9.928, 3.279, 12.048], [5.413, 1.074, 10.725], [0.68, 1.114, 12.43], [6.302, 1.66, 12.984], [9.947, 1.715, 11.484], [6.244, 4.941, 6.748], [4.938, 7.596, 6.79], [1.471, 7.997, 8.435], [6.199, 8.6, 7.062], [1.042, 6.544, 5.91], [1.518, 5.007, 5.627], [0.704, 3.779, 6.346], [10.38, 9.828, 19.483], [8.594, 3.385, 19.531], [6.831, 6.994, 21.744], [10.331, 4.471, 21.554], [10.286, 4.565, 19.25], [8.58, 5.879, 22.036], [8.576, 9.758, 23.489], [9.779, 5.696, 17.553], [6.83, 4.47, 21.552], [7.111, 5.69, 17.467], [3.33, 6.993, 21.745], [8.637, 5.91, 19.855], [5.08, 5.88, 22.036], [1.579, 0.631, 22.021], [8.583, 7.319, 23.556], [8.587, 0.593, 19.938], [10.329, 1.75, 21.736], [8.665, 8.614, 19.702], [7.276, 5.153, 14.875], [4.969, 10.541, 16.78], [3.339, 1.945, 18.136], [5.078, 9.759, 23.493], [5.08, 7.318, 23.559], [3.245, 4.912, 18.045], [6.827, 9.722, 21.54], [5.078, 4.505, 23.505], [10.33, 6.996, 21.734], [5.078, 2.063, 23.55], [10.33, 9.725, 21.538], [6.831, 8.468, 23.126], [5.827, 5.814, 15.921], [5.138, 10.718, 19.837], [3.33, 9.72, 21.539], [8.669, 7.429, 18.123], [1.332, 1.89, 17.328], [5.378, 3.177, 19.077], [7.219, 0.46, 17.788], [1.579, 5.879, 22.034], [10.33, 8.467, 23.121], [1.581, 4.505, 23.506], [1.579, 2.062, 23.552], [1.931, 10.424, 17.149], [3.33, 8.468, 23.126], [3.329, 1.746, 21.734], [3.486, 5.817, 15.549], [6.61, 9.391, 16.263], [10.33, 3.212, 23.134], [6.83, 3.212, 23.132], [10.147, 0.619, 17.938], [10.764, 9.528, 16.315], [8.578, 4.505, 23.508], [1.391, 3.175, 19.192], [3.328, 4.469, 21.55], [3.452, 8.201, 18.49], [6.694, 8.33, 18.133], [5.078, 0.63, 22.02], [1.575, 7.318, 23.556], [6.829, 1.746, 21.738], [8.607, 1.873, 18.243], [3.397, 3.368, 19.55], [8.579, 2.063, 23.554], [3.264, 6.586, 19.349], [10.666, 8.4, 18.112], [8.715, 8.743, 16.485], [1.623, 10.752, 19.894], [1.578, 9.758, 23.492], [8.694, 4.437, 16.305], [8.58, 0.633, 22.02], [1.14, 8.344, 15.101], [5.013, 5.83, 19.926], [6.923, 9.801, 19.453], [3.33, 3.212, 23.13], [7.468, 2.902, 16.854], [1.08, 8.856, 11.775], [1.46, 5.865, 19.903], [10.045, 3.162, 17.418], [5.476, 2.014, 17.226], [2.113, 3.397, 16.108], [1.096, 4.509, 10.721], [10.382, 2.279, 14.088], [2.27, 10.492, 11.829], [3.481, 10.249, 18.563], [4.06, 8.026, 13.22], [8.848, 1.259, 13.01], [9.701, 4.091, 14.681], [8.36, 5.015, 12.693], [2.488, 7.162, 14.237], [5.854, 7.702, 15.536], [6.835, 4.681, 19.408], [4.815, 3.86, 16.247], [7.44, 9.745, 12.093]]}, "run_times": ["melt and quench of 2 cells with the learned potential PET-MAD, 64 runs (163 atoms): 2,027 to 4,912 s each on 4 vCPUs (AMD EPYC, Intel Xeon).", "r²SCAN relaxation, 127 runs (163 atoms): 136 to 1,043 s each on 16 vCPUs (AMD EPYC, Intel Xeon).", "HSE06 single point, 4 runs (163 atoms): 420 to 833 s each on 16 vCPUs (AMD EPYC, Intel Xeon)."]}